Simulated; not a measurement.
{"material": "amorphous In₆₀Al₄₀ oxide", "family": "amorphous oxide semiconductors", "design": {"base": "In", "second": "Al", "second_percent": 40, "third": null, "third_percent": 0, "fourth": null, "fourth_percent": 0}, "nominal_atomic_percent": {"Al": 16.0, "In": 24.0, "O": 60.0}, "method": "One cell of this glass, which learned potentials quenched from the melt and DFT then relaxed. One cell's values scatter about the glass's. Springs kept the hot anions from pairing. So fast a quench leaves more disorder than a real glass has, and the composition may really crystallise or unmix. VASP then calculated the cells in r²SCAN+rVV10 at one k-point, without spin. A cell counts as relaxed if no force is over 0.15 eV/Å. A learned potential proposes how the ions follow a strain or a field, and directions in which it slides are pinned. That can leave one cell's modulus a fifth too high. The moduli are Voigt's averages, an upper bound. Neighbours are counted within 1.32 times the cation's usual distance to its three nearest anions, and their means are over the cations. The mean bond length averages each kind of bond's median. The formation energy is from the elements' crystals and molecules, whose runs had their own cutoff and k-meshes, with no correction. The electrons' responses are plain r²SCAN's. The spectrum is of independent electrons on a finer mesh, with the empty bands raised by HSE06's shift. Tauc's line is fitted where α is 30,000 to 200,000 per cm, and no gap is given where it ends well below the cells' lowest transitions. The index is at 633 nm, from ε∞ in a finite field, with that spectrum's dispersion.", "check_against_measurements": {"summary": "Against measurements on dense films and bulk glasses of oxides and oxynitrides, this method's mean error, and its root-mean-square error in a change, were: density 1% low and 5% (45 cases); Young's modulus 18% low and 21% (29 cases); index 1% high and 3% (34 cases); dielectric constant κ 3% low and 37% (76 cases); Tauc gap 13% low and 23% (31 cases, and 1 with no value). Over amorphous materials of all sorts, they were 1% high and 2% for 50 bond lengths, and 1% high and 13% for 53 coordination numbers. No formation energy or thermal conductivity was compared.", "properties": {"density": {"bar": "met", "least_change_taken_as_resolved": "12%"}, "Young's modulus": {"bar": "missed, with an error in a change of 21% (23% among films), against a bar of 11% and 64% for predicting no change", "least_change_taken_as_resolved": "26%"}, "refractive index": {"bar": "missed, with an error in a change of 4.1% among films, against a bar of 3.5% and 19% for predicting no change", "least_change_taken_as_resolved": "7%"}, "dielectric constant κ": {"bar": "missed, with an error in a change of 37% (45% among films), against a bar of 15% and 90% for predicting no change", "least_change_taken_as_resolved": "57%"}, "mean bond length": {"bar": "missed, with an error in a change of 2.7% among films, against a bar of 2% and 22% for predicting no change", "least_change_taken_as_resolved": "4%"}, "mean coordination number": {"bar": "missed, with an error in a change of 13% (15% among films), against a bar of 10% and 69% for predicting no change", "least_change_taken_as_resolved": "17%"}}}, "atoms_in_the_cell": {"Al": 16, "In": 24, "O": 60}, "density_g_per_cm3": 5.446, "youngs_modulus_gpa": 122.825, "mean_coordination": 4.975, "mean_bond_length_angstrom": 2.023, "formation_energy_ev_per_atom": -2.352, "static_dielectric_constant": 11.837, "refractive_index": 1.919, "bulk_modulus_gpa": 112.001, "shear_modulus_gpa": 46.622, "electronic_dielectric_constant": 3.546, "hse06_gap_between_levels_at_gamma_ev": 2.815, "failures": [], "structure_from_the_learned_potential": {"cubic_cell_side_angstrom": 10.834, "positions_angstrom": {"Al": [[10.203, 6.418, 10.706], [7.27, 1.243, 10.098], [4.653, 10.446, 7.256], [1.765, 8.025, 3.772], [7.753, 2.332, 7.265], [4.034, 8.42, 1.466], [1.247, 5.671, 5.447], [2.535, 3.196, 10.651], [10.104, 6.017, 3.191], [6.785, 7.84, 3.911], [8.99, 10.579, 8.032], [3.417, 7.535, 6.593], [7.959, 4.766, 8.779], [5.199, 3.08, 8.652], [9.639, 8.948, 2.873], [5.74, 5.089, 2.656]], "In": [[6.825, 7.927, 7.68], [0.014, 7.931, 7.722], [1.691, 5.11, 8.524], [7.664, 10.26, 5.348], [1.597, 0.121, 1.783], [6.446, 10.741, 2.287], [0.801, 3.236, 2.996], [0.52, 10.804, 5.018], [1.53, 10.815, 7.975], [9.36, 1.134, 2.204], [2.244, 8.097, 10.004], [5.58, 5.0, 5.89], [9.97, 9.889, 10.744], [5.184, 5.831, 10.278], [2.498, 5.783, 1.341], [4.077, 0.542, 10.566], [3.031, 2.666, 6.059], [10.218, 2.333, 9.698], [8.324, 4.281, 1.099], [8.754, 6.24, 5.828], [7.352, 7.789, 0.692], [4.067, 10.402, 4.54], [4.155, 2.718, 2.73], [7.653, 3.198, 4.034]], "O": [[6.259, 4.36, 9.275], [8.837, 3.298, 8.263], [0.434, 1.165, 3.258], [6.064, 9.511, 4.14], [0.12, 9.481, 1.773], [0.761, 9.329, 9.377], [4.983, 6.747, 6.828], [8.253, 10.715, 9.62], [6.492, 5.923, 1.167], [0.011, 6.256, 8.988], [2.98, 7.549, 2.589], [3.068, 9.741, 0.711], [2.352, 7.059, 5.203], [8.452, 10.181, 1.676], [4.572, 0.691, 2.878], [5.334, 3.872, 4.159], [7.275, 3.486, 6.046], [0.003, 7.631, 3.55], [8.43, 0.812, 6.71], [0.715, 5.142, 3.853], [8.745, 5.261, 4.079], [4.416, 0.94, 6.1], [7.64, 5.906, 7.477], [2.837, 1.737, 1.008], [2.118, 9.801, 3.838], [6.014, 0.742, 0.356], [4.207, 4.645, 1.831], [5.714, 8.801, 1.658], [4.528, 3.649, 7.152], [8.954, 8.868, 7.669], [2.579, 2.81, 4.041], [3.17, 4.89, 10.07], [3.862, 7.265, 0.16], [8.813, 5.262, 10.182], [6.519, 1.853, 8.537], [1.94, 4.507, 6.537], [7.616, 1.094, 3.71], [6.748, 3.615, 2.206], [1.523, 1.272, 6.341], [8.197, 7.854, 2.804], [10.714, 6.411, 6.248], [3.568, 10.537, 8.685], [10.446, 0.661, 8.465], [7.582, 7.944, 5.518], [1.06, 6.91, 0.401], [3.959, 2.454, 9.691], [6.356, 7.483, 9.645], [9.534, 10.0, 4.326], [2.414, 7.234, 8.044], [10.787, 0.986, 0.494], [9.86, 5.688, 1.525], [3.801, 9.211, 6.288], [9.245, 7.942, 10.728], [0.831, 9.439, 6.552], [8.417, 2.334, 0.077], [1.542, 3.937, 1.195], [1.237, 3.165, 9.385], [9.476, 3.132, 2.688], [5.896, 6.352, 3.912], [6.317, 9.91, 7.235]]}}, "structure_relaxed_by_dft": {"cubic_cell_side_angstrom": 10.814, "positions_angstrom": {"Al": [[10.186, 6.403, 10.676], [7.256, 1.248, 10.085], [4.656, 10.436, 7.247], [1.754, 8.022, 3.773], [7.743, 2.327, 7.243], [4.019, 8.405, 1.467], [1.254, 5.656, 5.425], [2.532, 3.187, 10.625], [10.082, 6.015, 3.182], [6.773, 7.815, 3.915], [8.968, 10.557, 8.017], [3.412, 7.525, 6.579], [7.948, 4.757, 8.764], [5.186, 3.075, 8.639], [9.612, 8.937, 2.862], [5.71, 5.078, 2.661]], "In": [[6.806, 7.911, 7.668], [0.027, 7.915, 7.711], [1.696, 5.092, 8.5], [7.647, 10.232, 5.337], [1.6, 0.119, 1.802], [6.432, 10.709, 2.285], [0.787, 3.229, 2.979], [0.509, 10.795, 5.021], [1.534, 10.804, 7.963], [9.336, 1.138, 2.178], [2.258, 8.087, 9.979], [5.581, 4.997, 5.887], [9.968, 9.868, 10.717], [5.171, 5.811, 10.271], [2.466, 5.77, 1.358], [4.072, 0.528, 10.558], [3.046, 2.667, 6.025], [10.202, 2.334, 9.678], [8.285, 4.286, 1.108], [8.747, 6.232, 5.821], [7.342, 7.782, 0.685], [4.061, 10.375, 4.533], [4.146, 2.702, 2.706], [7.621, 3.175, 4.024]], "O": [[6.256, 4.342, 9.27], [8.827, 3.289, 8.245], [0.414, 1.164, 3.262], [6.041, 9.479, 4.128], [0.124, 9.462, 1.771], [0.771, 9.317, 9.359], [4.977, 6.739, 6.816], [8.235, 10.702, 9.605], [6.488, 5.905, 1.177], [0.005, 6.223, 8.959], [2.968, 7.538, 2.595], [3.055, 9.718, 0.708], [2.353, 7.049, 5.191], [8.436, 10.143, 1.671], [4.545, 0.671, 2.858], [5.29, 3.864, 4.163], [7.267, 3.493, 6.034], [10.812, 7.624, 3.545], [8.426, 0.813, 6.688], [0.729, 5.146, 3.821], [8.726, 5.251, 4.07], [4.426, 0.951, 6.086], [7.623, 5.894, 7.465], [2.831, 1.734, 1.009], [2.114, 9.794, 3.829], [6.004, 0.75, 0.366], [4.184, 4.642, 1.823], [5.698, 8.794, 1.631], [4.521, 3.657, 7.145], [8.94, 8.847, 7.656], [2.57, 2.818, 4.015], [3.171, 4.873, 10.041], [3.854, 7.242, 0.172], [8.797, 5.251, 10.167], [6.51, 1.848, 8.518], [1.939, 4.488, 6.512], [7.591, 1.079, 3.708], [6.7, 3.588, 2.202], [1.533, 1.28, 6.329], [8.176, 7.833, 2.803], [10.706, 6.398, 6.23], [3.571, 10.51, 8.674], [10.425, 0.656, 8.451], [7.568, 7.928, 5.516], [1.06, 6.9, 0.384], [3.956, 2.434, 9.674], [6.332, 7.478, 9.631], [9.509, 9.969, 4.328], [2.416, 7.214, 8.027], [10.78, 0.992, 0.49], [9.845, 5.682, 1.517], [3.803, 9.199, 6.283], [9.23, 7.927, 10.692], [0.847, 9.416, 6.535], [8.399, 2.335, 0.092], [1.521, 3.924, 1.175], [1.242, 3.144, 9.352], [9.438, 3.134, 2.691], [5.873, 6.337, 3.914], [6.321, 9.901, 7.218]]}}, "run_times": ["melt and quench on the learned potential PET-MAD-S 1.6, 6 runs (100 atoms): 2,269 to 4,224 s each on 16 vCPUs (AMD EPYC, Intel Xeon).", "r²SCAN+rVV10 relaxation in VASP, 6 runs (100 atoms): 556 to 1,866 s each on 16 vCPUs (AMD EPYC, Intel Xeon).", "r²SCAN response to a field in VASP, 4 runs (100 atoms): 1,176 to 2,407 s each on 16 vCPUs (AMD EPYC, Intel Xeon).", "r²SCAN+rVV10 force constants in VASP, 4 runs (100 atoms): 546 to 1,045 s each on 16 vCPUs (AMD EPYC, Intel Xeon).", "r²SCAN+rVV10 elastic constants in VASP, 6 runs (100 atoms): 1,019 to 1,671 s each on 16 vCPUs (AMD EPYC).", "HSE06 levels in VASP, 4 runs (100 atoms): 154 to 188 s each on 16 vCPUs (AMD EPYC, Intel Xeon).", "r²SCAN optical spectrum in VASP, 4 runs (100 atoms): 939 to 2,953 s each on 16 vCPUs (AMD EPYC, Intel Xeon)."]}